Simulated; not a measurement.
{"material": "amorphous SiO₂/largely crystalline HfO₂ with an oxide layer of 75% Nb and 25% Ga", "family": "dipole layers between amorphous silica and largely crystalline hafnia", "design": {"dopant": "Ga", "codopant": "Nb", "share": 75}, "added_cations_1e14_per_cm2": {"Ga": 1.81, "Nb": 5.44}, "method": "Learned potentials made this structure. NEP89 quenched the two films, and PET-MAD relaxed them, and then, with every mass set to 25 u, melted the middle of the stack at 5000 K, held it at 3200 K for 4.5 ps, cooled it to 1400 K in 9 ps and then to 100 K, and relaxed it. r²SCAN at 500 eV (PAW, Γ point, dipole correction) then relaxed it for up to 12 steps, towards 0.12 eV/Å. Atoms tagged 0 stayed where the potentials put them, and those tagged 2 moved as one body. The undoped stacks' and crystalline oxides' values were calculated beforehand in the DFT code, with the same PAW files. A threshold shift is the vacuum step of a blank, which is the same stack with a layer of HfO₂, less this stack's.", "check_against_measurements": "This method missed its check: for six elements, differences between mean shifts were 0.32 V off, where 0.25 was allowed and predicting no change gives 0.44. That supports a large change's direction, and not its size. The other quantities are unchecked. No measured shift was compared for Ga. No measured shift was compared for Nb.", "limits": "There is no silicon channel, gate metal or fixed charge, and the layer was put at the interface by hand. The potentials have no explicit long-range electrostatics. PET-MAD's energies favour large dipoles more than r²SCAN's do, so it probably exaggerates differences between layers. The slab's free faces can set its gap. The melt's height is fixed by an assumed volume for each oxide, which the added thickness mostly repeats.", "note": "This is one small glass. Its step scatters from glass to glass by 0.6 to 1.2 V, depending on the layer, so only the mean of many is a prediction. A state's shares are as the DFT code divides it among the atoms, and another division would give other shares.", "zero_of_the_shifts": "The blank only adds HfO₂ to HfO₂, which should shift nothing, yet its vacuum step lies 0.26 ± 0.05 V from that of the stack with no layer, for an unknown cause. So the zero of these shifts is unsure by about that much, and those from the blank were mostly more negative than the measured ones. This layer's mean shift is negative from the blank and positive from the stack with no layer, so the calculation doesn't show which way it moves a threshold.", "threshold_shift_of_all_cells_V": {"mean": -0.053, "standard_error": 0.064, "cells": 125, "mean_from_the_stack_with_no_layer": 0.201}, "r2SCAN": {"vacuum_step_hafnia_less_silica_eV": -1.746, "slab_gap_eV": 3.904, "highest_filled_state_shares": {"Si": 0.0, "O": 0.95, "Hf": 0.02, "Nb": 0.02, "Ga": 0.0}, "lowest_empty_state_shares": {"Si": 0.0, "O": 0.31, "Hf": 0.03, "Nb": 0.65, "Ga": 0.0}, "threshold_shift_V": 0.498, "largest_force_left_eV_per_angstrom": 0.055, "dopants": {"Ga": {"effective_coordination_number": 4.26, "oxygen_bond_angstrom": 1.863, "share_of_its_oxygens_on_Si": 0.33, "share_of_its_oxygens_on_Hf": 0.33}, "Nb": {"effective_coordination_number": 4.72, "oxygen_bond_angstrom": 1.916, "share_of_its_oxygens_on_Si": 0.28, "share_of_its_oxygens_on_Hf": 0.44}}, "Si_O_Si_bridges": 43, "oxygens_on_one_Si": 10, "O_O_bonds": 0}, "structure_from_the_learned_potentials": {"cell_angstrom": [10.5, 10.5, 30.0], "elements": "Si O O O O O O Si O Si O O Si O Si Si O O O O O O O Si O Si Si Si O Si O O Si O Si O O O Si Si O O O O O O Si Si O O O O O O Si Si O O O O O Si Si O O O O Si O Si O Si Hf O O Hf O O Hf Hf Hf O O Hf O O Hf O O O O O O Hf Hf O O Hf O O O O O O O O Hf O O Hf O O Hf Hf O O Hf O O O O O O Hf O Hf O O O Hf O O O Hf Hf Hf Hf O O O O O Hf Hf Nb O O O Ga Nb Nb O O O Ga O O Nb O O O Nb Nb O O O O O O O", "tags": "11101010101011101001100101010110001111101001011000011100110100110100000121111222111222112121221211121112111222122122121122212111121221212121222211111111111111111111111111", "positions_angstrom": [[7.404, 4.302, 12.203], [3.25, 10.118, 10.669], [4.353, 3.798, 17.378], [4.388, 4.452, 6.367], [2.13, 8.362, 12.211], [7.135, 4.186, 6.3], [1.913, 1.52, 11.929], [8.097, 5.47, 6.675], [6.153, 3.303, 12.098], [2.338, 1.19, 6.111], [6.359, 1.473, 10.093], [5.652, 2.505, 7.744], [5.713, 7.767, 9.917], [6.85, 8.938, 10.274], [7.124, 7.192, 12.96], [0.326, 8.301, 8.736], [9.014, 9.838, 11.754], [5.387, 7.601, 8.344], [7.51, 8.94, 7.278], [7.273, 1.031, 12.5], [0.274, 8.42, 14.328], [2.685, 3.723, 8.079], [7.8, 0.941, 7.868], [0.679, 2.425, 11.315], [9.202, 10.196, 5.722], [6.098, 1.744, 11.679], [0.176, 9.542, 6.054], [1.417, 7.651, 13.463], [9.549, 5.746, 5.974], [3.3, 1.115, 11.201], [8.31, 7.433, 11.877], [5.148, 8.707, 6.082], [6.307, 1.23, 8.516], [0.181, 9.492, 7.668], [2.81, 8.594, 10.749], [1.976, 2.105, 18.956], [9.476, 8.315, 9.661], [6.63, 6.473, 10.249], [7.306, 5.248, 9.416], [5.132, 10.328, 6.339], [0.679, 3.837, 12.068], [1.743, 5.409, 6.139], [5.978, 4.854, 8.58], [8.665, 3.795, 13.094], [0.517, 6.892, 7.946], [3.474, 2.009, 9.851], [2.536, 6.505, 15.897], [0.481, 6.482, 6.372], [0.49, 7.967, 5.586], [2.345, 2.781, 5.653], [3.814, 0.568, 5.793], [4.198, 7.775, 10.534], [1.659, 8.37, 9.647], [9.739, 1.728, 11.503], [2.765, 4.144, 6.509], [6.256, 7.944, 7.014], [7.938, 4.42, 10.655], [2.745, 7.468, 14.496], [8.501, 5.274, 8.25], [4.62, 1.261, 12.11], [6.557, 0.323, 5.676], [7.849, 10.387, 6.607], [8.874, 0.777, 12.481], [0.918, 6.185, 13.082], [1.267, 0.123, 5.482], [0.936, 2.544, 9.715], [5.297, 0.058, 7.964], [2.272, 2.344, 8.824], [1.971, 1.234, 7.695], [5.749, 4.013, 7.19], [7.004, 6.656, 6.395], [8.402, 8.67, 10.829], [10.04, 2.098, 24.083], [4.581, 0.293, 20.713], [7.241, 3.782, 20.861], [0.783, 5.557, 20.347], [9.73, 9.327, 19.122], [3.642, 3.847, 24.51], [2.199, 7.345, 22.988], [4.79, 5.595, 24.076], [3.294, 3.668, 19.08], [4.631, 9.541, 15.031], [4.746, 7.413, 20.561], [10.038, 5.597, 24.092], [6.04, 5.596, 22.491], [6.082, 0.345, 24.458], [0.58, 2.183, 20.427], [1.982, 3.811, 20.856], [8.89, 7.348, 24.519], [8.944, 7.043, 17.06], [8.893, 0.354, 24.518], [1.603, 0.329, 20.807], [8.891, 3.846, 24.514], [4.788, 9.092, 24.082], [0.682, 8.908, 20.427], [0.789, 9.09, 22.507], [2.39, 5.523, 18.973], [8.651, 3.829, 19.119], [10.071, 5.534, 18.706], [0.833, 3.849, 24.456], [7.26, 7.37, 20.845], [9.416, 5.884, 14.839], [9.999, 3.918, 20.625], [3.317, 9.094, 22.694], [10.0, 7.231, 20.6], [4.624, 9.27, 18.607], [3.374, 7.392, 19.071], [8.569, 2.098, 22.694], [0.833, 0.347, 24.456], [7.455, 7.347, 22.985], [3.335, 7.338, 17.015], [3.641, 7.345, 24.509], [10.04, 9.096, 24.094], [5.997, 5.65, 20.36], [8.568, 9.099, 22.707], [3.314, 5.596, 22.693], [8.394, 0.141, 18.273], [0.796, 2.096, 22.501], [6.481, 4.411, 16.372], [7.178, 0.394, 20.648], [0.788, 5.6, 22.505], [3.32, 2.094, 22.7], [6.082, 3.852, 24.457], [5.921, 2.044, 20.372], [3.642, 0.343, 24.513], [5.912, 9.156, 20.309], [6.911, 5.601, 13.016], [9.652, 1.119, 16.914], [6.484, 0.486, 17.381], [7.456, 0.348, 22.99], [2.008, 7.283, 20.831], [8.567, 5.598, 22.704], [6.081, 7.342, 24.452], [8.598, 7.347, 19.14], [7.453, 3.848, 22.985], [3.136, 0.316, 19.237], [4.788, 2.095, 24.089], [7.285, 8.888, 18.796], [6.042, 2.102, 22.506], [7.532, 5.569, 19.032], [0.832, 7.348, 24.466], [6.042, 9.091, 22.5], [2.204, 3.845, 22.984], [2.205, 0.344, 22.986], [5.09, 5.599, 16.63], [9.388, 0.985, 14.008], [5.047, 6.091, 18.499], [0.229, 3.428, 14.89], [9.93, 5.431, 16.738], [4.724, 10.32, 16.67], [5.916, 2.579, 16.969], [7.414, 2.263, 15.652], [4.586, 1.845, 18.776], [9.242, 3.751, 17.07], [4.683, 7.932, 14.262], [7.04, 2.585, 18.627], [5.657, 7.848, 12.752], [9.231, 2.194, 15.558], [4.787, 1.589, 15.886], [9.428, 1.715, 19.41], [7.718, 7.97, 14.279], [9.173, 8.051, 15.412], [10.308, 4.67, 13.604], [8.724, 9.462, 16.422], [2.09, 9.01, 19.031], [3.021, 0.181, 17.191], [1.05, 6.159, 16.241], [4.756, 3.935, 20.39], [5.61, 6.975, 15.517], [3.517, 5.27, 15.534]]}, "structure_after_r2SCAN": {"cell_angstrom": [10.5, 10.5, 30.0], "elements": "Si O O O O O O Si O Si O O Si O Si Si O O O O O O O Si O Si Si Si O Si O O Si O Si O O O Si Si O O O O O O Si Si O O O O O O Si Si O O O O O Si Si O O O O Si O Si O Si Hf O O Hf O O Hf Hf Hf O O Hf O O Hf O O O O O O Hf Hf O O Hf O O O O O O O O Hf O O Hf O O Hf Hf O O Hf O O O O O O Hf O Hf O O O Hf O O O Hf Hf Hf Hf O O O O O Hf Hf Nb O O O Ga Nb Nb O O O Ga O O Nb O O O Nb Nb O O O O O O O", "tags": "11101010101011101001100101010110001111101001011000011100110100110100000121111222111222112121221211121112111222122122121122212111121221212121222211111111111111111111111111", "positions_angstrom": [[7.527, 4.207, 12.188], [3.254, 10.053, 10.72], [4.707, 3.423, 17.416], [4.388, 4.452, 6.367], [2.259, 8.194, 12.282], [7.135, 4.186, 6.3], [1.93, 1.47, 11.91], [8.097, 5.47, 6.675], [6.264, 3.218, 12.144], [2.338, 1.19, 6.111], [6.387, 1.441, 10.099], [5.652, 2.505, 7.744], [5.729, 7.725, 9.92], [6.865, 8.891, 10.288], [7.321, 7.088, 12.961], [0.326, 8.301, 8.736], [9.068, 9.76, 11.716], [5.387, 7.601, 8.344], [7.51, 8.94, 7.278], [7.327, 0.932, 12.513], [0.547, 8.169, 14.444], [2.685, 3.723, 8.079], [7.8, 0.941, 7.868], [0.693, 2.344, 11.276], [9.202, 10.196, 5.722], [6.154, 1.671, 11.696], [0.176, 9.542, 6.054], [1.674, 7.412, 13.554], [9.549, 5.746, 5.974], [3.326, 1.068, 11.192], [8.428, 7.349, 11.814], [5.148, 8.707, 6.082], [6.307, 1.23, 8.516], [0.181, 9.492, 7.668], [2.828, 8.524, 10.787], [2.435, 1.706, 19.05], [9.449, 8.285, 9.592], [6.644, 6.431, 10.258], [7.318, 5.217, 9.415], [5.132, 10.328, 6.339], [0.751, 3.788, 11.965], [1.743, 5.409, 6.139], [5.978, 4.854, 8.58], [8.812, 3.713, 13.051], [0.517, 6.892, 7.946], [3.472, 1.966, 9.843], [2.858, 6.171, 15.95], [0.481, 6.482, 6.372], [0.49, 7.967, 5.586], [2.345, 2.781, 5.653], [3.814, 0.568, 5.793], [4.227, 7.724, 10.557], [1.627, 8.351, 9.715], [9.756, 1.667, 11.504], [2.765, 4.144, 6.509], [6.256, 7.944, 7.014], [7.97, 4.357, 10.622], [3.031, 7.184, 14.562], [8.501, 5.274, 8.25], [4.653, 1.227, 12.095], [6.557, 0.323, 5.676], [7.849, 10.387, 6.607], [8.93, 0.673, 12.476], [1.182, 5.944, 13.191], [1.267, 0.123, 5.482], [0.918, 2.487, 9.682], [5.297, 0.058, 7.964], [2.272, 2.344, 8.824], [1.971, 1.234, 7.695], [5.749, 4.013, 7.19], [7.004, 6.656, 6.395], [8.425, 8.611, 10.795], [10.531, 1.682, 24.166], [5.057, -0.108, 20.791], [7.735, 3.358, 20.948], [1.252, 5.16, 20.416], [10.187, 8.943, 19.23], [4.133, 3.431, 24.592], [2.69, 6.93, 23.07], [5.281, 5.179, 24.158], [3.752, 3.268, 19.172], [5.077, 9.145, 15.193], [5.221, 7.002, 20.64], [10.529, 5.181, 24.174], [6.531, 5.18, 22.574], [6.573, -0.071, 24.54], [1.044, 1.784, 20.51], [2.461, 3.4, 20.941], [9.381, 6.932, 24.601], [9.291, 6.7, 17.161], [9.384, -0.062, 24.6], [2.072, -0.076, 20.896], [9.382, 3.43, 24.596], [5.28, 8.677, 24.164], [1.152, 8.506, 20.508], [1.28, 8.675, 22.589], [2.842, 5.123, 19.053], [9.12, 3.442, 19.19], [10.523, 5.145, 18.77], [1.324, 3.433, 24.539], [7.738, 6.972, 20.934], [9.655, 5.642, 14.927], [10.482, 3.526, 20.691], [3.808, 8.678, 22.776], [10.486, 6.822, 20.676], [5.086, 8.855, 18.702], [3.839, 6.993, 19.149], [9.06, 1.683, 22.777], [1.324, -0.069, 24.539], [7.946, 6.932, 23.067], [3.703, 6.945, 17.085], [4.132, 6.929, 24.591], [10.531, 8.681, 24.176], [6.456, 5.259, 20.431], [9.059, 8.684, 22.79], [3.805, 5.18, 22.775], [8.864, -0.253, 18.33], [1.287, 1.68, 22.583], [6.837, 4.07, 16.445], [7.661, -0.001, 20.743], [1.279, 5.184, 22.587], [3.811, 1.678, 22.782], [6.574, 3.436, 24.539], [6.415, 1.654, 20.454], [4.133, -0.072, 24.595], [6.389, 8.756, 20.398], [7.072, 5.506, 13.011], [10.092, 0.756, 16.928], [6.928, 0.122, 17.536], [7.947, -0.067, 23.072], [2.493, 6.882, 20.91], [9.058, 5.183, 22.786], [6.572, 6.926, 24.535], [9.056, 6.966, 19.235], [7.944, 3.433, 23.067], [3.594, -0.077, 19.337], [5.279, 1.68, 24.171], [7.745, 8.499, 18.894], [6.533, 1.686, 22.588], [7.989, 5.174, 19.133], [1.323, 6.932, 24.548], [6.534, 8.676, 22.582], [2.695, 3.429, 23.066], [2.696, -0.071, 23.068], [5.409, 5.219, 16.661], [9.539, 0.781, 13.977], [5.488, 5.709, 18.545], [0.462, 3.15, 14.797], [10.272, 5.118, 16.803], [5.192, 9.928, 16.809], [6.324, 2.227, 17.072], [7.796, 1.931, 15.766], [5.038, 1.482, 18.875], [9.649, 3.407, 17.108], [4.941, 7.597, 14.318], [7.476, 2.249, 18.708], [5.861, 7.758, 12.787], [9.605, 1.866, 15.616], [5.237, 1.201, 16.003], [9.897, 1.345, 19.458], [8.001, 7.759, 14.297], [9.448, 7.705, 15.46], [10.491, 4.459, 13.599], [9.086, 9.104, 16.53], [2.556, 8.615, 19.12], [3.484, -0.202, 17.302], [1.354, 5.892, 16.277], [5.24, 3.55, 20.46], [5.896, 6.542, 15.469], [3.787, 4.904, 15.595]]}, "run_times": ["melt and quench of 2 cells with the learned potential PET-MAD, 64 runs (170 atoms): 2,083 to 6,668 s each on 4 vCPUs (AMD EPYC, Intel Xeon).", "r²SCAN relaxation, 128 runs (170 atoms): 102 to 1,479 s each on 16 vCPUs (AMD EPYC, Intel Xeon).", "HSE06 single point, 4 runs (170 atoms): 487 to 857 s each on 16 vCPUs (AMD EPYC, Intel Xeon)."]}